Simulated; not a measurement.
{"formula": "Cu2O2F", "space_group": "C2/c", "property": "plasma frequency and Fermi velocity", "method": {"name": "r²SCAN", "program": "The DFT code and BoltzTraP2 26.3.1", "known_error": "In our tests on 28 metals, its plasma frequencies missed the measured ones by 13% in the median and were mostly too high, most of all in the magnets Fe and FeSn, at 1.7 and 2.6 times the measured."}, "notes": ["BoltzTraP2 interpolated the bands from 3798 irreducible k-points. The sums over the Fermi surface are at 300 K, without spin–orbit coupling. The plasma frequency is Drude's, unscreened. All electrons are taken to have one mean free path λ, which isn't calculated. Correlations that make electrons heavier are left out.", "These are the figures of the magnetic order that is given, and can change much with that order.", "The remaining notes are on the crystal's structure and ground state.", "Without a U, r²SCAN can turn an insulating oxide or halide with moments into a metal.", "r²SCAN can give a metal moments that are too large, or that the real one lacks, and can choose the wrong order."], "caution": "Some of these results are doubtful; see the notes after them.", "structure": {"cell": {"a": 9.652, "b": 4.649, "c": 6.629, "beta": 132.15}, "sites": [["Cu", "8f", 0.1764, 0.0078, 0.0269], ["O", "8f", 0.1754, 0.177, 0.7707], ["F", "4e", 0, 0.2657, 0.25]], "relaxed_in": "r²SCAN", "starting_structure": "a calculated one from the Alexandria database"}, "values": {"plasma_frequency_eV": 0.93, "rms_fermi_velocity_1e5_m_per_s": 1.75, "resistivity_times_mean_free_path_1e-16_ohm_m2": 104, "lowest_plasma_frequency_eV": 0.43, "highest_plasma_frequency_eV": 1.32, "resistivity_times_mean_free_path_along_best_axis_1e-16_ohm_m2": 55.4, "resistivity_times_mean_free_path_along_worst_axis_1e-16_ohm_m2": 383}, "ground_state": {"method": "r²SCAN", "program": "dft", "energy_above_hull_meV_per_atom": 89, "magnetic_order": "antiferromagnetic"}, "notes_on_the_results": {"notes": ["The plasma frequency is 1.32 eV along b, 0.84 at 2° from c and 0.43 at 2° from the normal to the bc plane, with a root mean square of 0.93. On their own k-mesh, these sums have 0.12 states per eV and atom at the Fermi level.", "The resistivity times λ is 55.4 × 10⁻¹⁶ Ω m² along b, 121 at 3° from c and 383 at 3° from the normal to the bc plane, with a harmonic mean of 104.", "In this method it has few carriers, whose number rests on a slight overlap of the bands, so these figures are only rough."]}, "run_times": {"this_property": ["r²SCAN single point with band energies, 13 runs (10 atoms, 864 k-points, spin-polarised): from 40 s (bands at 633 k-points) to 82 s (bands at 554 k-points) on 16 vCPUs (AMD EPYC), summing to 12 min.", "BoltzTraP2, band interpolation and Boltzmann transport, 3 runs (10 atoms, 6 bands): from 5 s (182 irreducible k-points) to 7 s (1,356 irreducible k-points) on 4 vCPUs (AMD EPYC), summing to 17 s.", "BoltzTraP2, band interpolation and Boltzmann transport (10 atoms, 6 bands, 3,798 irreducible k-points): 34 s on 32 vCPUs (Intel Xeon).", "Together these used 3.6 vCPU-hours."]}}